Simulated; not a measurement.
{"series": "Guests making the same hops into vacancies of amorphous ZrB₂, in which only the guest changes", "guest": "Ga", "host": "amorphous ZrB₂", "what": "One Ga atom on a site of Zr, hopping into a vacancy of that site's element beside it. A real glass needn't diffuse by vacancies, which can close up, above all when it's warm.", "method": "Plane-wave PAW DFT in our DFT code, in neutral cells at the host's own lattice, with a Gaussian smearing of 0.1 eV and no vibrational terms. r²SCAN relaxed the atoms to about 0.025 eV/Å, and ran climbing-image elastic bands to 0.06, at the one k-point (¼, ¼, ¼) and without the program's default test that a top has only one unstable direction. Its energies are single points with a search for lower electronic states, on a shifted 2×2×2 mesh, with a smooth cutoff centred on 510 eV, and are extrapolated to no smearing. PBEsol and RPBE have the same structures, scaled to the host's volume in that functional, with no relaxation or search of their own, so a very low barrier can come out negative. They start from r²SCAN's state, or for a foreign guest from V to Ni afresh, with a moment on it.", "search": "The learned potential PET-MAD-S 1.6 tried 24 random vacancies, each with up to three of its nearest like atoms. 23 stayed open at both ends of a hop with a barrier, and each took its easiest such hop. r²SCAN ran 12 of them for the host's own atom, and these are among those that it confirmed. So they aren't a fair sample of all its sites, and probably favour that atom over a guest. A guest starts from that atom's band. The potential also relaxed three bowed paths for it, and r²SCAN ran the lowest that went another way, if that was about as low. Other neighbours' hops, and the vacancy's way back round the guest, weren't tried.", "definitions": "The substitution energy is that of exchanging a host atom for the guest, with both elements as reservoirs. It and the binding count from any lower state to which the host relaxed once its atom was put back (host_settled_by_eV). A vacancy's formation energy is against its own element too. The binding is positive where the guest makes the vacancy cheaper to form. The barrier is the path's top over its start. The activation over the host's own atom is the guest's barrier, less that atom's on the same hop and less the binding. An element's reference is its crystal, relaxed in each functional: orthorhombic (α) Ga; hexagonal close-packed Zr. A rate is (kT/h) exp(−barrier/kT), with that prefactor assumed, for a guest that is already at the start. It ignores the hop back, and so is no rate of diffusion. Neighbours lie within 0.45 Å of the sum of the two covalent radii. Charges and volumes are Bader's, and are null where the program warned of unstable basins at or beside the guest, and for Be, whose charges proved erratic. Moments are Hirshfeld's, and in a host that is otherwise no magnet a small one on the cell alone may be an artefact. atoms_near lists those within 3.6 Å of the guest, by their x, y and z from it in Å. band is at the one k-point, and gives each image's distance of the guest from its start in Å, and its energy in eV. Of the other bands, an unfinished one was usually stopped as too high, so its top is no saddle, and one to no well ends under 0.05 eV below its top. band's_warnings are the program's own codes. estimated_change_at_a_relaxed_volume_eV comes from the pressures and the bulk modulus, and isn't included in any value.", "lab_check": "This sort of host hasn't been checked. In metallic glasses, changes between guests in the main method's mean activation over the host's own atom missed those in measured activation energies of diffusion by 105% of their size.", "known_errors": "Sites differ, and one guest's barriers in one host scatter by a median 60% of their mean. A missed path leaves a barrier too high. Twice as many bowed paths from another seed moved 48 barriers by a mean of 0.000 eV (0.0% of their mean size). Going from the one k-point to the mesh moved 1309 barriers of voids and vacancies by a mean of 0.05 eV (5% of their mean size), and a 3×3×3 mesh then moved 16 voids' barriers by a mean of 0.02 eV (1% of their mean size). VASP's r²SCAN, on the same structures, differed from 23 barriers by a mean of 0.005 eV (0.5% of their mean size). The test of a top's order left 13 voids' barriers unchanged, 12 of them in metallic glasses. Three more, in trial cells of nitrides, gave no comparison, as the repeat found a lower start. No larger cell was tried.", "the_host": {"cells": "3 periodic cells with no surface, chosen from four or five for a low energy and no strong Bragg peak, though so small a cell can be partly ordered or demixed. Learned potentials quenched them from the melt (NEP89, under 1 GPa, at about 9 and 40 K/ps). The learned PET-MAD-S 1.6 annealed each briefly and kept whichever of 600 or more local disturbances, swaps of unlike atoms among them, lowered it, and r²SCAN relaxed it to about zero stress. Such a glass can still settle further, and a deposited film can be more porous, less pure or crystalline.", "atoms_in_a_cell": {"B": 80, "Zr": 40}, "in_r²SCAN_without_spin": {"density_g_cm3": 5.58, "one_cell's_rough_bulk_modulus_GPa": 190, "states_at_the_Fermi_level_per_eV_and_atom": 0.25, "mean_Bader_charges_e": {"B": -0.79, "Zr": 1.57}}}, "over_the_hops": {"on_Zr_sites": {"substitution_energy_eV": {"count": 4, "mean": {"r²SCAN": 2.7, "PBEsol": 2.68, "RPBE": 2.57}, "r²SCAN's_range": [2.43, 2.91], "r²SCAN's_standard_error": 0.12, "methods'_agreement_beyond_0.05_eV": {"on_each_member's_sign": {"agree": 4, "disagree": 0}, "on_each_pair's_order": {"agree": 5, "disagree": 0, "too_close_to_tell": 1}}}, "binding_to_the_vacancy_eV": {"count": 3, "mean": {"r²SCAN": 0.2, "PBEsol": 0.23, "RPBE": 0.21}, "r²SCAN's_range": [-0.04, 0.45], "r²SCAN's_standard_error": 0.14, "methods'_agreement_beyond_0.05_eV": {"on_each_member's_sign": {"agree": 2, "disagree": 0, "too_close_to_tell": 1}, "on_each_pair's_order": {"agree": 3, "disagree": 0}}}, "barrier_eV": {"count": 2, "mean": {"r²SCAN": 0.35, "PBEsol": 0.37, "RPBE": 0.33}, "r²SCAN's_range": [0.16, 0.53], "r²SCAN's_standard_error": 0.19, "methods'_agreement_beyond_0.05_eV": {"on_each_member's_sign": {"agree": 2, "disagree": 0}, "on_each_pair's_order": {"agree": 1, "disagree": 0}}}, "activation_over_the_host's_own_atom_eV": {"count": 2, "mean": {"r²SCAN": -0.83, "PBEsol": -0.79, "RPBE": -0.89}, "r²SCAN's_range": [-0.89, -0.77], "r²SCAN's_standard_error": 0.06, "methods'_agreement_beyond_0.05_eV": {"on_each_member's_sign": {"agree": 2, "disagree": 0}, "on_each_pair's_order": {"agree": 0, "disagree": 1}}}}}, "hops": [{"hop": 1, "cell": 1, "between_sites_of": "Zr", "barrier_eV": {"r²SCAN": 0.16, "RPBE": 0.25}, "end_over_start_eV": {"r²SCAN": -0.16, "PBEsol": -0.1, "RPBE": 0.0}, "substitution_energy_eV": {"r²SCAN": 2.43, "PBEsol": 2.37, "RPBE": 2.22}, "binding_to_the_vacancy_eV": {"r²SCAN": -0.04, "PBEsol": -0.06, "RPBE": -0.03}, "activation_over_the_host's_own_atom_eV": {"r²SCAN": -0.89, "PBEsol": -0.88, "RPBE": -0.84}, "barrier_of_the_host's_own_atom_eV": {"r²SCAN": 1.09, "PBEsol": 1.2, "RPBE": 1.11}, "vacancy's_formation_energy_with_no_guest_eV": {"r²SCAN": 4.15, "PBEsol": 4.43, "RPBE": 3.87}, "log10_of_the_hop's_rate_per_s": {"100 °C": {"r²SCAN": 10.7, "PBEsol": 9.2, "RPBE": 9.6, "spread": 1.5}, "400 °C": {"r²SCAN": 11.9, "PBEsol": 11.1, "RPBE": 11.3, "spread": 0.8}}, "in_r²SCAN": {"with_no_vacancy": {"distance_from_the_site_Å": 0.6, "neighbours": {"B": {"count": 2, "shortest_Å": 2.25, "mean_Å": 2.28}, "Zr": {"count": 5, "shortest_Å": 2.82, "mean_Å": 2.97}}, "charge_e": 0.12, "volume_Å³": 16.1, "moment_μB": 0.0}, "at_the_start": {"neighbours": {"B": {"count": 2, "shortest_Å": 2.21, "mean_Å": 2.23}, "Zr": {"count": 4, "shortest_Å": 2.85, "mean_Å": 2.94}}, "charge_e": 0.19, "volume_Å³": 16.7, "moment_μB": 0.0, "atoms_near": "B -1.27 1.70 -0.64; B 1.49 0.80 1.48; B -1.70 1.86 1.05; Zr 1.93 -1.76 1.13; Zr 0.55 2.81 0.25; B -0.74 -0.85 -2.72; B 1.01 -0.25 2.75; B -1.28 -0.73 2.59; Zr -2.95 -0.08 -0.39; B 0.07 -2.23 -2.08; B 0.09 -1.66 2.56; Zr -1.31 -2.65 0.77; B -2.28 0.59 2.06; B -1.92 -1.84 -1.80; B 2.76 -1.09 -1.38; B 2.46 0.36 -2.20; B 1.77 -2.47 -1.55; B 0.56 -3.32 -0.66; B -2.25 1.81 -1.93; Zr -0.17 1.89 2.92; Zr 3.42 1.04 -0.12"}, "at_the_top": {"neighbours": {"B": {"count": 3, "shortest_Å": 2.07, "mean_Å": 2.19}, "Zr": {"count": 2, "shortest_Å": 2.82, "mean_Å": 2.89}}, "charge_e": 0.57, "volume_Å³": 15.2, "moment_μB": 0.0, "atoms_near": "B -1.04 -1.66 -0.66; B 2.07 -0.49 -0.25; B -1.13 2.06 0.13; B -1.89 1.26 1.43; Zr 0.30 1.82 2.14; B 2.14 0.21 -1.83; B -1.11 -1.05 -2.39; B -2.71 0.98 0.09; B 2.67 1.06 -0.44; Zr 1.18 -2.10 -1.72; B 0.44 2.96 0.05; B -0.31 -3.15 -0.04; B 2.47 -1.99 0.58; B 2.13 2.40 0.52; B -2.04 -2.61 0.36; B -1.84 0.70 -2.77; Zr 3.05 0.14 1.84"}, "moving_most_across_the_top": "the guest", "at_the_end": {"neighbours": {"B": {"count": 5, "shortest_Å": 2.19, "mean_Å": 2.26}, "Zr": {"count": 4, "shortest_Å": 2.84, "mean_Å": 2.94}}, "charge_e": 0.53, "volume_Å³": 12.6, "moment_μB": 0.0}, "jump_Å": 3.17, "neighbours_left_behind": 5, "other_atoms_that_moved_over_1_Å": [], "band": [[0.0, 0.0], [0.7, 0.07], [1.3, 0.01], [1.6, 0.06], [2.2], [2.9, 0.02], [3.2, -0.14]], "band's_warnings": ["neb_end_point"], "moved_with_spin": false, "rise_in_the_cell's_pressure_from_start_to_top_GPa": -0.09, "estimated_change_at_a_relaxed_volume_eV": {"barrier": 0.0}}}, {"hop": 2, "cell": 1, "between_sites_of": "Zr", "no_barrier": "From both sites the guest relaxed to within 1 Å of one place, so it makes no hop between them.", "left_the_site": "With no vacancy beside it, the guest slid 1.2 Å off the site.", "doubts": ["At the start, the guest lies over 1 Å from its place in the hop of the host's own atom."], "substitution_energy_eV": {"r²SCAN": 2.91, "PBEsol": 3.08, "RPBE": 2.82}, "binding_to_the_vacancy_eV": {"r²SCAN": 0.19, "PBEsol": 0.32, "RPBE": 0.22}, "barrier_of_the_host's_own_atom_eV": {"r²SCAN": 1.7, "PBEsol": 1.94, "RPBE": 1.72}, "vacancy's_formation_energy_with_no_guest_eV": {"r²SCAN": 3.8, "PBEsol": 4.2, "RPBE": 3.57}, "in_r²SCAN": {"with_no_vacancy": {"distance_from_the_site_Å": 1.2, "neighbours": {"B": {"count": 3, "shortest_Å": 2.3, "mean_Å": 2.34}, "Zr": {"count": 5, "shortest_Å": 2.73, "mean_Å": 2.91}}, "charge_e": 0.01, "volume_Å³": 16.5, "moment_μB": 0.0}, "at_the_start": {"neighbours": {"B": {"count": 4, "shortest_Å": 2.29, "mean_Å": 2.37}, "Zr": {"count": 4, "shortest_Å": 2.83, "mean_Å": 2.98}}, "charge_e": 0.23, "volume_Å³": 16.5, "moment_μB": 0.0, "atoms_near": "B -0.32 -2.20 0.53; B -0.11 -1.25 1.97; B 0.74 1.92 1.28; B 1.67 -1.73 -0.27; B 1.13 -1.72 -1.86; Zr 0.89 2.53 -0.92; Zr 0.00 0.15 -2.86; B -0.66 -0.01 2.92; B -2.40 0.47 -1.79; Zr -1.92 -1.99 -1.37; Zr 2.80 0.13 -1.40; B -1.49 2.04 -2.00; B 0.50 -3.09 -0.83; B 0.13 1.78 2.75; B -3.38 -0.03 -0.33; B -2.35 0.66 2.48; Zr -2.73 -1.63 1.54; B 2.32 2.47 1.11"}}}, {"hop": 3, "cell": 2, "between_sites_of": "Zr", "no_barrier": "From both sites the guest relaxed to within 1 Å of one place, so it makes no hop between them.", "no_binding": "The guest's places with and without the vacancy are 1.2 Å apart, so the difference between two sites might count as binding.", "doubts": ["At the start, the guest lies over 1 Å from its place in the hop of the host's own atom."], "substitution_energy_eV": {"r²SCAN": 2.91, "PBEsol": 2.8, "RPBE": 2.78}, "barrier_of_the_host's_own_atom_eV": {"r²SCAN": 1.54, "PBEsol": 1.71, "RPBE": 1.58}, "vacancy's_formation_energy_with_no_guest_eV": {"r²SCAN": 5.12, "PBEsol": 5.4, "RPBE": 4.78}, "in_r²SCAN": {"with_no_vacancy": {"distance_from_the_site_Å": 0.4, "neighbours": {"B": {"count": 5, "shortest_Å": 2.28, "mean_Å": 2.38}, "Zr": {"count": 5, "shortest_Å": 2.88, "mean_Å": 2.98}}, "charge_e": 0.39, "volume_Å³": 13.7, "moment_μB": 0.0}, "at_the_start": {"neighbours": {"B": {"count": 4, "shortest_Å": 2.05, "mean_Å": 2.13}, "Zr": {"count": 3, "shortest_Å": 2.85, "mean_Å": 3.05}}, "charge_e": 0.68, "volume_Å³": 14.4, "moment_μB": 0.0, "atoms_near": "B -0.94 -1.71 -0.64; B 1.13 0.42 -1.70; B 0.40 1.08 1.76; B -1.83 -1.13 0.79; Zr 2.00 2.03 0.17; B 0.31 1.88 -2.17; B -0.49 2.53 1.56; B 2.81 0.05 -1.18; B -3.08 0.00 0.27; B 2.06 0.63 2.26; B 0.34 -2.92 -1.06; Zr -1.98 0.76 2.31; Zr -0.84 -0.69 -2.97; B -1.57 -1.71 2.44"}}}, {"hop": 4, "cell": 3, "between_sites_of": "Zr", "doubts": ["Some of these results are doubtful; see the notes after them."], "barrier_eV": {"r²SCAN": 0.53, "PBEsol": 0.47, "RPBE": 0.42}, "end_over_start_eV": {"r²SCAN": 0.25, "PBEsol": 0.2, "RPBE": 0.16}, "substitution_energy_eV": {"r²SCAN": 2.57, "PBEsol": 2.46, "RPBE": 2.47}, "binding_to_the_vacancy_eV": {"r²SCAN": 0.45, "PBEsol": 0.43, "RPBE": 0.45}, "activation_over_the_host's_own_atom_eV": {"r²SCAN": -0.77, "PBEsol": -0.71, "RPBE": -0.95}, "barrier_of_the_host's_own_atom_eV": {"r²SCAN": 0.85, "PBEsol": 0.74, "RPBE": 0.92}, "vacancy's_formation_energy_with_no_guest_eV": {"r²SCAN": 3.72, "PBEsol": 4.1, "RPBE": 3.45}, "log10_of_the_hop's_rate_per_s": {"100 °C": {"r²SCAN": 5.7, "PBEsol": 6.6, "RPBE": 7.3, "spread": 1.6}, "400 °C": {"r²SCAN": 9.2, "PBEsol": 9.6, "RPBE": 10.0, "spread": 0.8}}, "in_r²SCAN": {"with_no_vacancy": {"distance_from_the_site_Å": 0.3, "neighbours": {"B": {"count": 5, "shortest_Å": 2.22, "mean_Å": 2.25}, "Zr": {"count": 5, "shortest_Å": 2.98, "mean_Å": 3.06}}, "charge_e": 0.52, "volume_Å³": 13.3, "moment_μB": 0.0}, "at_the_start": {"neighbours": {"B": {"count": 4, "shortest_Å": 2.15, "mean_Å": 2.25}, "Zr": {"count": 4, "shortest_Å": 2.87, "mean_Å": 3.12}}, "charge_e": 0.56, "volume_Å³": 15.9, "moment_μB": 0.0, "atoms_near": "B 1.45 -0.17 -1.57; B -0.08 -0.63 2.09; B -1.64 0.10 1.56; B 0.06 -1.15 -2.12; B -1.61 -0.53 -1.91; B 2.58 -0.11 -0.30; Zr -0.22 1.51 -2.43; B 0.68 -2.28 1.83; Zr -2.65 1.42 -0.38; Zr 1.69 -2.55 -0.84; B -2.97 -0.84 0.86; B -1.86 1.82 1.92; B -0.15 -3.20 0.73; Zr 2.55 -0.56 2.17"}, "at_the_top": {"neighbours": {"B": {"count": 4, "shortest_Å": 2.32, "mean_Å": 2.4}, "Zr": {"count": 3, "shortest_Å": 3.19, "mean_Å": 3.27}}, "charge_e": 0.4, "volume_Å³": 19.5, "moment_μB": 0.0, "atoms_near": "B -0.35 -2.00 1.12; B -2.14 0.36 0.98; B -1.90 -1.34 0.60; B -1.68 1.85 -0.08; B 2.35 -1.51 -1.30; B 1.21 -1.58 -2.50; Zr 2.26 -1.92 1.18; B -1.64 1.89 -2.04; Zr -2.93 -0.01 -1.37; B 0.22 -1.92 2.67; B 2.04 2.36 -1.22; B 3.32 -0.41 -0.41; Zr -0.46 0.07 -3.35; B 0.97 2.17 -2.59; B 2.03 2.93 0.53"}, "moving_most_across_the_top": "the guest", "at_the_end": {"neighbours": {"B": {"count": 3, "shortest_Å": 2.28, "mean_Å": 2.35}, "Zr": {"count": 3, "shortest_Å": 2.89, "mean_Å": 3.23}}, "charge_e": 0.43, "volume_Å³": 17.7, "moment_μB": 0.0}, "jump_Å": 3.27, "neighbours_left_behind": 8, "other_atoms_that_moved_over_1_Å": [], "band": [[0.0, 0.0], [0.6, 0.11], [1.2, 0.46], [1.7, 0.56], [2.2, 0.46], [2.7, 0.39], [3.3, 0.3], [3.3, 0.31]], "band's_warnings": ["neb_end_point"], "moved_with_spin": false, "estimated_change_at_a_relaxed_volume_eV": {"barrier": -0.01}}, "notes_on_the_results": {"doubts": ["At the end, the guest lies over 1 Å from its place in the hop of the host's own atom."]}}], "run_times": ["r²SCAN relaxations and elastic bands in our DFT code, for a hop into a vacancy, 4 runs (119 atoms): 21 to 36 s each on one H200.", "searches for lower electronic states, and single points in r²SCAN, PBEsol and RPBE, in our DFT code, 5 runs (119 to 120 atoms): 20 to 60 s each on one H200.", "a search for paths on the learned potential PET-MAD-S 1.6, 4 runs (119 atoms): 174 to 709 s each on 4 vCPUs (AMD EPYC, Intel Xeon).", "r²SCAN relaxations and elastic bands in our DFT code, for a hop into a vacancy, 4 runs (119 atoms): 17 to 45 s each on one H100.", "searches for lower electronic states, and single points in r²SCAN, PBEsol and RPBE, in our DFT code, 10 runs (119 to 120 atoms): 22 to 98 s each on one H100.", "r²SCAN relaxations in our DFT code, of a guest on the host's site, 4 runs (120 atoms): 75 to 178 s each on 8 vCPUs (AMD EPYC 9755).", "r²SCAN relaxation of an element's crystal in our DFT code, 2 runs (2 to 4 atoms): 12 to 23 s each on 8 vCPUs (AMD EPYC).", "PBEsol relaxation of an element's crystal in our DFT code, 2 runs (2 to 4 atoms): 8 to 18 s each on 8 vCPUs (AMD EPYC).", "RPBE relaxation of an element's crystal in our DFT code, 2 runs (2 to 4 atoms): 9 to 18 s each on 8 vCPUs (AMD EPYC)."]}